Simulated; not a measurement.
{"formula": "CaHgCdF6", "space_group": "P4_2nm", "property": "relaxed structure and formation energy", "method": {"name": "r²SCAN", "program": "dft", "known_error": "On oxides and halides in our tests, it missed measured formation enthalpies by 0.07 eV per atom and volumes by 1% on average. Its competing phases and elements may have used any of our builds. Put on one zero, their energies agreed within 0.13 meV per atom in nine of ten, but about one magnetic run in fifty ended in another state."}, "notes": ["A learned potential took the relaxation's first steps, and DFT finished it. No distortion of lower symmetry was looked for, except any that an order of spins or orbitals brings, so the crystal may be unstable against one.", "The values with spin–orbit coupling rest on a further run, with no atom moved. All the others leave it out.", "The hull is built from a list of measured and predicted phases of these elements, in the same method. Most of those were relaxed by a learned potential and then loosely by DFT, which in a few left the potential's cell as it was.", "A label such as F1 counts that element's sites, in the structure's order.", "Our list of phases has no other structure of this formula, so none was compared.", "The gap of a halide in r²SCAN is typically 25 to 35% too narrow, by our tests.", "With spin–orbit coupling a gap in r²SCAN is usually too narrow, so it needn't be nearer the real one than the gap without."], "values": {"formation_energy_eV_per_atom": -2.72, "energy_above_hull_meV_per_atom": 64, "cohesive_energy_eV_per_atom": 3.71, "band_gap_eV": 3.11, "gap_is_direct": false, "least_direct_gap_eV": 3.41, "density_g_per_cm3": 5.41, "volume_Å3_per_atom": 15.93, "magnetic_order": "none", "formation_energy_with_spin_orbit_eV_per_atom": -2.712, "band_gap_with_spin_orbit_eV": 3.0, "least_direct_gap_with_spin_orbit_eV": 3.28, "dimensions_of_bonding": 3, "is_polar": true, "nearest_neighbours_Å": {"Cd–F": 2.21, "Ca–F": 2.24, "Hg–F": 2.27}, "neighbours": {"Ca": "6 F (2 at 2.24, 2 at 2.26 and 2 at 2.27 Å) [CaF₆ octahedron, angles 74 to 103°]", "Hg": "6 F (2 at 2.27 and 4 at 2.33 Å) [HgF₆ octahedron, angles 74 to 105°]", "Cd": "6 F (2 at 2.21, 2 at 2.24 and 2 at 2.26 Å) [CdF₆ octahedron, angles 75 to 103°]", "F1": "1 Cd at 2.26 Å, 1 Hg at 2.27 Å and 1 Ca at 2.27 Å", "F2": "1 Ca at 2.24 Å, 1 Cd at 2.24 Å and 1 Hg at 2.33 Å", "F3": "1 Cd at 2.21 Å, 1 Ca at 2.26 Å and 1 Hg at 2.33 Å"}, "shortest_distances_of_other_pairs_Å": {"Ca–Hg": 3.59, "Hg–Cd": 3.6, "Ca–Cd": 3.6}, "lowest_mixture_of_other_formulas": [{"formula": "CaF2", "space_group": "Fm-3m", "share_of_atoms": 0.333, "formation_energy_eV_per_atom": -4.245, "structure_is_from": "the Materials Project"}, {"formula": "CdF2", "space_group": "Fm-3m", "share_of_atoms": 0.333, "formation_energy_eV_per_atom": -2.495, "structure_is_from": "the Materials Project"}, {"formula": "HgF2", "space_group": "Fm-3m", "share_of_atoms": 0.333, "formation_energy_eV_per_atom": -1.614, "structure_is_from": "the Materials Project"}], "energy_above_that_mixture_meV_per_atom": 64}, "structure": {"cell": {"a": 5.158, "c": 10.782}, "sites": [["Ca", "2a", 0, 0, 0], ["Hg", "2a", 0, 0, 0.3329], ["Cd", "2a", 0, 0, 0.6664], ["F", "4c", 0.1888, 0.1888, 0.832], ["F", "4c", 0.1933, 0.1933, 0.505], ["F", "4c", 0.1966, 0.1966, 0.1622]], "relaxed_in": "r²SCAN", "before_relaxation": {"source": "a calculated one from the Alexandria database", "space_group": "P4_2nm", "cell": {"a": 5.249, "c": 10.916}, "sites": [["Ca", "2a", 0, 0, 0], ["Hg", "2a", 0, 0, 0.3328], ["Cd", "2a", 0, 0, 0.6659], ["F", "4c", 0.1883, 0.1883, 0.8325], ["F", "4c", 0.1945, 0.1945, 0.5045], ["F", "4c", 0.1963, 0.1963, 0.1614]]}}, "notes_on_the_results": {"notes": ["Through its 6 F, Ca shares edges with 1 Hg and 1 Cd, and corners with 4 Hg and 4 Cd. Through its 6 F, Hg shares edges with 1 Ca and 1 Cd, and corners with 4 Ca and 4 Cd. Through its 6 F, Cd shares edges with 1 Ca and 1 Hg, and corners with 4 Ca and 4 Hg.", "The formation energy is relative to fcc Ca, solid Hg, hcp Cd and F₂ molecules.", "No moments survive from a start with parallel spins.", "The band gap is indirect, from a point near k = (0.23, 0.23, 0) to Γ. The least direct gap lies at Γ. Here k is in the reciprocal axes of the conventional cell."]}, "run_times": {"relaxation_and_ground_state": ["The learned potential PET-MAD, first guess at the structure, which DFT may not use (18 atoms): 20 s on 4 vCPUs (AMD EPYC).", "r²SCAN single point, 3 runs (18 atoms): from 7 s (32 k-points) to 57 s (75 k-points, spin-polarised) on 4 vCPUs (Intel Xeon), summing to 1.7 min.", "r²SCAN relaxation (18 atoms, 75 k-points, 5 steps): 20 s on 16 vCPUs (Intel Xeon).", "r²SCAN single point with band energies (18 atoms, 75 k-points, bands at 43 k-points): 14 s on 16 vCPUs (Intel Xeon).", "r²SCAN single point with band energies (18 atoms, 75 k-points, bands at 10 k-points): 18 s on 4 vCPUs (Intel Xeon).", "r²SCAN+SOC single point with band energies, 2 runs (18 atoms, 32 k-points): 23 s (with a search for the band edges over many further k-points) and 38 s (bands at 12 k-points) on 16 vCPUs (Intel Xeon).", "Together these used 35 vCPU-minutes."]}}